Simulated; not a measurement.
{"material": "amorphous Sb₆₀Te₄₀", "nominal_atomic_percent": {"Sb": 60.0, "Te": 40.0}, "how_its_cells_were_made": "A learned potential (a NEP) cooled 6 melts of about 100 atoms (starting temperature 1200 K) at 2.1 to 6.3 K/ps, under 0.3 GPa, and another, PET-MAD, annealed them. VASP, in r²SCAN+rVV10 without spin, then relaxed each glass's atoms and volume at 0 K. The melts were cooled under a load, which was chosen to bring six trial glasses near their measured densities. So fast a quench leaves more disorder than a real glass has, and the composition may really crystallise or unmix.", "cell": "Number 2 of 6. One cell's values scatter about the glass's.", "atoms_in_the_cell": {"Sb": 60, "Te": 40}, "structure": {"method": "A learned potential's quench, last relaxed in r²SCAN+rVV10 by our DFT code.", "cubic_cell_side_angstrom": 15.036, "positions_angstrom": {"Sb": [[0.33, 10.53, 2.2], [8.43, 13.38, 11.46], [6.0, 0.35, 0.53], [9.44, 11.81, 9.18], [1.31, 7.01, 13.22], [9.28, 7.13, 11.08], [11.61, 14.16, 14.79], [1.19, 4.0, 1.78], [4.12, 10.46, 4.53], [4.96, 6.57, 12.16], [10.3, 3.77, 8.92], [6.95, 1.02, 3.14], [6.19, 6.71, 3.62], [7.58, 6.4, 13.37], [14.38, 9.18, 7.08], [3.61, 3.36, 13.8], [2.43, 10.13, 13.31], [8.13, 3.69, 12.32], [7.08, 12.64, 7.73], [8.55, 3.39, 2.35], [1.8, 1.07, 8.58], [5.25, 12.61, 0.74], [0.95, 7.43, 8.63], [2.7, 1.23, 4.81], [8.28, 10.87, 4.65], [10.96, 8.46, 13.11], [11.02, 14.48, 7.65], [12.01, 1.81, 6.19], [8.32, 11.92, 0.78], [6.34, 2.1, 8.2], [8.74, 10.87, 13.16], [2.12, 13.54, 9.94], [0.33, 12.4, 7.93], [2.78, 5.52, 3.67], [1.66, 14.54, 14.04], [8.69, 14.66, 14.53], [1.42, 5.05, 11.09], [11.03, 1.31, 3.52], [10.46, 9.9, 6.27], [2.8, 4.56, 6.43], [14.79, 12.81, 0.47], [1.36, 2.39, 12.2], [14.52, 10.98, 13.34], [3.1, 7.48, 6.73], [8.85, 7.48, 6.82], [12.0, 1.62, 11.97], [8.4, 14.89, 6.46], [9.71, 13.8, 3.97], [4.65, 9.98, 9.5], [8.97, 9.22, 2.34], [4.79, 2.91, 3.65], [12.61, 4.65, 0.11], [5.73, 1.99, 12.32], [13.75, 4.89, 10.03], [13.41, 6.92, 5.52], [12.29, 9.32, 9.09], [14.72, 6.64, 0.53], [3.06, 13.97, 2.99], [3.61, 6.12, 14.74], [14.48, 2.9, 3.81]], "Te": [[0.94, 7.74, 4.21], [11.69, 4.47, 12.11], [1.4, 12.21, 4.37], [3.22, 10.98, 7.13], [13.07, 12.15, 9.54], [11.34, 12.13, 1.59], [13.53, 0.52, 2.51], [1.87, 9.87, 10.21], [14.61, 2.0, 14.3], [2.65, 9.44, 1.1], [3.14, 1.91, 1.12], [11.31, 6.5, 7.87], [6.42, 4.88, 1.25], [3.91, 12.72, 13.13], [5.26, 9.28, 12.77], [13.73, 1.98, 9.75], [5.53, 12.9, 4.05], [9.71, 1.1, 10.3], [8.09, 9.28, 9.59], [6.41, 9.13, 5.8], [12.52, 4.8, 3.06], [10.42, 6.5, 0.16], [5.99, 14.14, 9.92], [11.19, 12.31, 12.59], [4.09, 0.16, 7.01], [13.28, 9.11, 0.31], [0.02, 13.72, 11.84], [5.07, 7.29, 8.82], [13.4, 7.95, 11.38], [6.22, 8.85, 1.75], [9.56, 3.22, 6.28], [11.93, 9.08, 4.02], [14.97, 4.77, 7.11], [7.67, 4.59, 9.49], [9.44, 2.44, 14.9], [9.02, 6.65, 3.96], [14.97, 14.99, 6.72], [5.94, 4.08, 6.07], [4.32, 3.03, 10.08], [11.9, 12.81, 5.47]]}}, "density": {"method": "The volume that VASP's r²SCAN+rVV10 gave after the learned potential's quench.", "known_error": "It was about 4% under the measured density in 32 chalcogenide glasses and films.", "g_per_cm3": 6.06}, "thermal_conductivity": {"method": "Calculated by the harmonic theory of Allen and Feldman, in r²SCAN+rVV10 without spin, by our plane-wave PAW DFT code. That relaxed the cell's atoms again at its volume, to 0.003 eV/Å, and found its force constants by perturbation theory, at 300 eV and Γ. They were interpolated to 4×4×4 wavevectors. The long-ranged forces of the Born charges are left out in this cell, where the filled and empty levels at that k-point, which may be a defect's, lie within 0.5 eV, and the levels there are smeared by 0.05 eV. A mode's diffusivity sums its couplings to the others by the heat flux, and we gave that sum's delta function a Gaussian's standard deviation of 0.27 meV, which is four spacings of the lower half of the modes. The modes have Bose–Einstein statistics, and the structure is frozen at every temperature. Anharmonicity, the long free paths of sound waves, any electrons' heat and a film's interfaces are left out.", "known_error": "It usually reads low, and it failed its check on changes. For about 35 chalcogenide glasses and films at room temperature, it gave a median of about 0.75 of the measured value, and 0.6 to 1.15 for eight in ten. Most bulk selenides read about 0.7, as did Ge₂Sb₂Te₅, the best-measured film, while one laboratory's films and two Te-rich glasses mostly read high. It followed the changes among bulk Ge–Ga–Se glasses, but among like tellurides it did worse than assuming none. Other temperatures are unchecked, and many such glasses soften or crystallise below 600 K.", "cautions": ["Some of these results are doubtful; see the notes after them."], "at_300_k_w_per_m_k": 0.182, "along_x_y_and_z_at_300_k_w_per_m_k": [0.166, 0.211, 0.169], "by_temperature_w_per_m_k": {"100 K": 0.171, "150 K": 0.177, "200 K": 0.18, "250 K": 0.181, "300 K": 0.182, "400 K": 0.182, "500 K": 0.183, "600 K": 0.183}, "notes_on_the_results": {"cautions": ["In this cell, some interpolated modes away from Γ are imaginary, and are left out.", "In this cell, halving or doubling the Gaussian changes the value at 300 K by 25%.", "In this cell, halving or doubling the Gaussian changes the value at 100 K by 27%."]}}, "notes_on_the_results": {"remarks": ["6 of the 6 melts showed Bragg peaks at first, and ended amorphous only when cooled again, faster."]}, "run_times": ["r²SCAN+rVV10 relaxation, perturbation theory and Allen–Feldman sums in our DFT code (100 atoms): 3,122 s on 16 vCPUs (AMD EPYC)."]}